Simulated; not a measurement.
{"material": "amorphous Ti₆₁Ta₃₉ oxide", "family": "optical oxide films and glasses", "design": {"base": "Ta", "second": "Ti", "second_percent": 61, "third": null, "third_percent": 0, "fourth": null, "fourth_percent": 0}, "nominal_atomic_percent": {"O": 68.7, "Ta": 12.21, "Ti": 19.09}, "method": "One cell of this glass, which learned potentials quenched from the melt and DFT then relaxed. One cell's values scatter about the glass's. Springs kept the hot anions from pairing. So fast a quench leaves more disorder than a real glass has, and the composition may really crystallise or unmix. VASP then calculated the cells in r²SCAN+rVV10 at one k-point, without spin. A cell counts as relaxed if no force is over 0.15 eV/Å. A learned potential proposes how the ions follow a strain or a field, and directions in which it slides are pinned. That can leave one cell's modulus a fifth too high. The moduli are Voigt's averages, an upper bound. Neighbours are counted within 1.32 times the cation's usual distance to its three nearest anions, and their means are over the cations. The mean bond length averages each kind of bond's median. The formation energy is from the elements' crystals and molecules, whose runs had their own cutoff and k-meshes, with no correction. The electrons' responses are plain r²SCAN's. The spectrum is of independent electrons on a finer mesh, with the empty bands raised by HSE06's shift. Tauc's line is fitted where α is 30,000 to 200,000 per cm, and no gap is given where it ends well below the cells' lowest transitions. The index is at 633 nm, from ε∞ in a finite field, with that spectrum's dispersion.", "check_against_measurements": {"summary": "Against measurements on dense films and bulk glasses of oxides and oxynitrides, this method's mean error, and its root-mean-square error in a change, were: density 1% low and 5% (45 cases); Young's modulus 18% low and 21% (29 cases); index 1% high and 3% (34 cases); dielectric constant κ 3% low and 37% (76 cases); Tauc gap 13% low and 23% (31 cases, and 1 with no value). Over amorphous materials of all sorts, they were 1% high and 2% for 50 bond lengths, and 1% high and 13% for 53 coordination numbers. No formation energy or thermal conductivity was compared.", "properties": {"density": {"bar": "met", "least_change_taken_as_resolved": "12%"}, "Young's modulus": {"bar": "missed, with an error in a change of 21% (23% among films), against a bar of 11% and 64% for predicting no change", "least_change_taken_as_resolved": "26%"}, "refractive index": {"bar": "missed, with an error in a change of 4.1% among films, against a bar of 3.5% and 19% for predicting no change", "least_change_taken_as_resolved": "7%"}, "dielectric constant κ": {"bar": "missed, with an error in a change of 37% (45% among films), against a bar of 15% and 90% for predicting no change", "least_change_taken_as_resolved": "57%"}, "Tauc gap": {"bar": "missed, with an error in a change of 23%, against a bar of 9% and 39% for predicting no change", "least_change_taken_as_resolved": "26%"}, "mean bond length": {"bar": "missed, with an error in a change of 2.7% among films, against a bar of 2% and 22% for predicting no change", "least_change_taken_as_resolved": "4%"}, "mean coordination number": {"bar": "missed, with an error in a change of 13% (15% among films), against a bar of 10% and 69% for predicting no change", "least_change_taken_as_resolved": "17%"}}}, "atoms_in_the_cell": {"O": 68, "Ta": 12, "Ti": 19}, "density_g_per_cm3": 5.899, "youngs_modulus_gpa": 100.311, "mean_coordination": 5.903, "mean_bond_length_angstrom": 1.957, "formation_energy_ev_per_atom": -3.189, "bulk_modulus_gpa": 107.205, "shear_modulus_gpa": 37.317, "failures": [], "structure_from_the_learned_potential": {"cubic_cell_side_angstrom": 10.599, "positions_angstrom": {"O": [[0.858, 2.185, 1.043], [3.616, 9.076, 9.37], [2.875, 10.076, 3.623], [6.256, 8.91, 1.77], [5.575, 5.146, 8.379], [1.487, 4.508, 1.859], [3.228, 9.565, 6.184], [10.401, 10.092, 2.89], [6.047, 3.551, 4.821], [1.172, 1.883, 3.882], [7.43, 5.851, 0.551], [0.264, 3.21, 9.145], [3.132, 3.018, 4.884], [10.5, 9.998, 10.593], [9.302, 0.684, 5.266], [2.096, 0.427, 9.48], [9.902, 5.524, 0.3], [10.162, 6.415, 8.511], [8.125, 2.53, 6.378], [8.123, 8.94, 3.716], [8.683, 4.419, 4.273], [4.584, 4.998, 0.317], [7.244, 1.61, 8.286], [1.797, 5.162, 9.807], [6.617, 10.201, 10.061], [4.718, 0.299, 7.777], [1.829, 7.531, 2.366], [1.662, 6.329, 6.695], [5.142, 2.915, 8.694], [8.896, 2.059, 3.312], [8.638, 0.64, 1.05], [3.485, 6.364, 8.609], [8.087, 4.357, 9.069], [2.945, 2.976, 10.218], [3.366, 2.105, 2.38], [4.322, 4.253, 2.963], [8.66, 7.998, 10.503], [2.181, 1.213, 6.862], [4.438, 0.623, 0.181], [0.975, 10.03, 5.358], [0.202, 3.189, 6.095], [9.872, 6.264, 2.753], [7.116, 7.118, 5.31], [2.643, 3.86, 7.591], [1.602, 8.59, 7.802], [7.048, 6.158, 3.063], [4.458, 0.978, 5.026], [1.301, 7.779, 10.252], [8.543, 9.9, 8.553], [10.197, 1.132, 7.726], [0.166, 7.769, 4.763], [5.155, 8.883, 4.302], [6.906, 3.948, 2.191], [1.871, 0.006, 1.37], [5.622, 7.589, 10.055], [4.389, 5.472, 5.811], [6.132, 1.515, 2.893], [3.592, 8.872, 1.214], [6.897, 10.186, 6.245], [7.435, 7.069, 8.172], [2.713, 7.432, 4.659], [9.221, 3.483, 1.267], [9.046, 9.041, 6.369], [1.644, 4.957, 4.275], [6.664, 2.223, 0.192], [5.468, 8.308, 7.111], [4.764, 6.919, 2.637], [7.391, 4.913, 6.597]], "Ta": [[3.825, 4.42, 9.276], [8.559, 6.343, 9.586], [2.402, 0.813, 4.936], [9.747, 9.502, 4.532], [8.546, 5.176, 1.924], [6.939, 3.615, 7.897], [0.51, 3.971, 0.246], [7.61, 2.112, 1.901], [2.764, 4.825, 5.929], [3.49, 8.343, 3.108], [1.424, 6.758, 8.694], [8.531, 0.57, 7.104]], "Ti": [[5.256, 7.018, 8.418], [0.885, 2.432, 7.581], [5.368, 5.272, 1.951], [9.325, 2.72, 4.982], [2.152, 3.342, 3.138], [7.387, 8.215, 6.679], [1.705, 8.303, 5.947], [10.597, 0.521, 1.417], [2.093, 9.377, 10.572], [5.083, 10.089, 6.044], [7.087, 5.127, 4.866], [8.591, 9.777, 10.302], [2.869, 1.484, 0.663], [4.934, 2.565, 3.873], [3.013, 10.259, 8.058], [6.558, 8.053, 3.368], [5.798, 1.266, 9.59], [5.241, 9.177, 0.275], [0.906, 6.537, 3.488]]}}, "structure_relaxed_by_dft": {"cubic_cell_side_angstrom": 10.548, "positions_angstrom": {"O": [[0.984, 2.388, 1.466], [3.57, 9.071, 9.347], [2.817, 10.022, 3.605], [6.242, 8.889, 1.681], [5.458, 5.11, 8.275], [1.444, 4.741, 1.942], [3.202, 9.511, 6.117], [10.441, 9.85, 2.891], [5.856, 3.243, 5.676], [1.092, 1.78, 3.955], [7.371, 5.9, 0.445], [0.204, 3.105, 9.192], [3.081, 3.02, 4.839], [10.458, 10.109, 0.149], [9.189, 0.585, 5.193], [1.981, 0.418, 9.397], [9.847, 5.482, 0.211], [10.117, 6.382, 8.369], [8.233, 2.537, 6.289], [8.092, 8.858, 3.696], [8.38, 4.095, 4.091], [4.525, 4.863, 0.406], [7.09, 1.673, 8.105], [1.765, 5.211, 9.783], [6.517, 10.1, 9.86], [4.677, 0.271, 7.716], [1.854, 7.539, 2.274], [1.643, 6.312, 6.658], [5.001, 2.903, 8.739], [9.247, 1.832, 3.073], [8.512, 0.502, 1.162], [3.429, 6.348, 8.594], [7.952, 4.376, 8.825], [2.67, 3.048, 10.257], [3.471, 2.495, 2.416], [5.229, 4.404, 3.499], [8.673, 7.963, 10.285], [2.202, 1.222, 6.865], [4.381, 0.733, 0.197], [0.938, 9.926, 5.402], [0.234, 3.205, 6.055], [9.802, 6.209, 2.742], [6.868, 6.99, 5.124], [2.576, 3.833, 7.614], [1.616, 8.567, 7.712], [7.123, 6.131, 2.921], [4.403, 0.928, 5.018], [1.205, 7.87, 10.179], [8.586, 9.994, 8.51], [10.173, 1.112, 7.581], [0.251, 7.639, 4.661], [5.149, 8.883, 4.197], [6.945, 3.939, 1.841], [1.855, 0.206, 1.435], [5.516, 7.498, 9.998], [4.302, 5.443, 5.836], [6.329, 1.776, 3.197], [3.559, 8.964, 1.215], [6.906, 10.068, 6.221], [7.318, 7.037, 8.055], [2.78, 7.334, 4.568], [9.249, 3.429, 1.193], [9.0, 8.716, 6.312], [1.554, 4.864, 4.297], [6.742, 2.039, 0.217], [5.372, 8.244, 7.0], [4.779, 6.879, 2.529], [7.407, 4.981, 6.411]], "Ta": [[3.739, 4.412, 9.265], [8.503, 6.249, 9.396], [2.381, 0.744, 4.981], [9.729, 9.307, 4.571], [8.554, 5.164, 1.777], [6.741, 3.629, 7.618], [0.594, 3.94, 0.258], [7.671, 2.135, 1.921], [2.683, 4.765, 5.935], [3.513, 8.339, 3.05], [1.398, 6.809, 8.663], [8.411, 0.628, 7.034]], "Ti": [[5.194, 6.983, 8.337], [0.848, 2.398, 7.57], [5.544, 5.322, 1.872], [9.393, 2.607, 4.862], [1.932, 3.296, 3.123], [7.292, 8.068, 6.503], [1.729, 8.15, 5.836], [10.445, 0.637, 1.747], [1.972, 9.482, 0.042], [5.049, 10.015, 6.072], [6.815, 5.027, 4.743], [8.648, 9.739, 10.263], [2.919, 1.614, 0.842], [4.994, 2.634, 4.232], [2.923, 10.156, 8.026], [6.544, 8.025, 3.271], [5.775, 1.261, 9.527], [5.193, 9.133, 0.198], [0.975, 6.372, 3.252]]}}, "run_times": ["melt and quench on the learned potential PET-MAD-S 1.6 (99 atoms): 8,583 s on 4 vCPUs (AMD EPYC).", "r²SCAN+rVV10 relaxation in VASP, 6 runs (99 atoms): 560 to 6,851 s each on 16 vCPUs (AMD EPYC, Intel Xeon).", "r²SCAN response to a field in VASP, 4 runs (99 atoms): 986 to 2,156 s each on 16 vCPUs (AMD EPYC, Intel Xeon).", "r²SCAN+rVV10 force constants in VASP, 4 runs (99 atoms): 623 to 2,097 s each on 16 vCPUs (AMD EPYC, Intel Xeon).", "r²SCAN+rVV10 elastic constants in VASP, 6 runs (99 atoms): 1,019 to 1,983 s each on 16 vCPUs (AMD EPYC, Intel Xeon).", "HSE06 levels in VASP, 4 runs (99 atoms): 167 to 314 s each on 16 vCPUs (AMD EPYC, Intel Xeon).", "r²SCAN optical spectrum in VASP, 4 runs (99 atoms): 565 to 1,116 s each on 16 vCPUs (AMD EPYC, Intel Xeon).", "melt and quench on the learned potential PET-MAD-S 1.6 (with VASP's single points, to correct its pressure), 5 runs (99 atoms): 10,974 to 11,655 s each on 4 vCPUs (AMD EPYC)."]}